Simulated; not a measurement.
{"formula": "La8CoAg2", "space_group": "C2/m", "property": "orbital make-up of the electronic states", "method": {"name": "r²SCAN, with Löwdin's projections of the states", "program": "our DFT code", "known_error": "In our tests on 61 crystals, our DFT code and VASP agreed within 0.05 eV on a centre and 1 point on a share nine times in ten, but another choice of orbitals often changes a share by 10 to 60% of itself, and typically moves a centre by 0.1 eV, or by 0.3 for an early metal's d and 0.7 for a metal's p."}, "notes": ["Our DFT code projects the states on free atoms' orbitals, made orthogonal by Löwdin's method, and our own script averages over energy, so counts and shares are approximate.", "A shell's centre is the mean energy of the middle 80% of its filled states, over all its element's atoms, and its marks are the means around their 10% and 90% points. Its count includes its share of the bonds, so a formally empty shell has one too.", "Energies are from the Fermi level, and states are counted down to −12 eV, or −17 for La 5d. A shell may have gaps between its marks, so its centre is a mean and needn't be a level. Weight in a distant band can pull a mark far out, and the centre too.", "Densities of states are of both spins, and are converged to about 5%, except beside narrow peaks and in dips. Those at the Fermi level are averaged over about 0.1 eV, so beside a steep edge they take in its tail.", "The rest of the states lies in shells that aren't named, such as most elements' outer s, or in no orbital, as between the atoms. Most metals' empty p shells aren't projected on, so their neighbours' counts and shares take in part of that weight.", "The d shell of La is wide enough to take in part of the neighbours' states, so its weight in the filled states and at the Fermi level can be too high.", "The f shell of La is empty in the free atom, so its count is mixed in from other states, and its weight in the filled states and at the Fermi level depends much on the projection.", "The remaining notes are on the crystal's structure and ground state.", "r²SCAN puts the magnetic metals Cr, Fe and Co too low in energy beside many of their compounds, so one that has been made can seem unstable, most of all where that element is among its competing phases.", "r²SCAN can give a metal moments that are too large, or that the real one lacks, and can choose the wrong order."], "values": {"filled_shells": {"La 5d": {"electrons_per_atom": 2.3, "centre_eV": -1.19, "lower_mark_eV": -3.3, "upper_mark_eV": -0.3}, "La 4f": {"electrons_per_atom": 0.1, "centre_eV": -0.89, "lower_mark_eV": -3.4, "upper_mark_eV": -0.1}, "Co 3d": {"electrons_per_atom": 7.7, "centre_eV": -1.99, "lower_mark_eV": -3.1, "upper_mark_eV": -0.9}, "Ag 4d": {"electrons_per_atom": 9.7, "centre_eV": -5.12, "lower_mark_eV": -5.2, "upper_mark_eV": -5.0}}, "states_at_the_fermi_level_per_eV_per_atom": 0.86, "mean_states_per_eV_per_atom_in_ranges_from_the_fermi_level": {"−1.5 to 0 eV": 1.19, "−0.3 to 0 eV": 0.96, "0 to 0.3 eV": 0.97, "0 to 1.5 eV": 1.52}, "shares_at_the_fermi_level_percent": {"La 5d": 71, "La 4f": 9, "Co 3d": 4, "Ag 4d": 1, "the rest": 16}, "states_at_the_fermi_level_per_eV_per_atom_of_its_element": {"La 5d": 0.84, "La 4f": 0.1, "Co 3d": 0.37, "Ag 4d": 0.044}}, "structure": {"cell": {"a": 19.392, "b": 5.356, "c": 7.068, "beta": 113.38}, "sites": [["La", "4i", 0.0871, 0, 0.7213], ["La", "4i", 0.1643, 0, 0.3236], ["La", "4i", 0.2976, 0, 0.9156], ["La", "4i", 0.4808, 0, 0.7621], ["Co", "2a", 0, 0, 0], ["Ag", "4i", 0.33, 0, 0.3866]], "relaxed_in": "r²SCAN", "starting_structure": "a calculated one from the Alexandria database"}, "ground_state": {"method": "r²SCAN", "program": "our DFT code", "energy_above_hull_meV_per_atom": 37, "magnetic_order": "antiferromagnetic"}, "notes_on_the_results": {"notes": ["Within 1.5 eV of the Fermi level the density of states, per eV and atom and averaged over about 0.1 eV, is highest (2.48) at the upper end of that range. Within 1.5 eV of the Fermi level it is lowest (0.85) at −0.05 eV."]}, "run_times": {"this_property": ["Our DFT code, r²SCAN single point with density of states (22 atoms, 105 k-points, 480-point k-mesh for the density of states, spin-polarised): 16 min on 16 vCPUs (Intel Xeon)."]}}